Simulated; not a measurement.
{"title": "The resistivity that dilute Hf adds to TiSi2", "method": "Plane-wave PAW DFT in our DFT code, at 570 eV with a Fermi–Dirac smearing of 0.1 eV. In a small cell of 96 sites, r²SCAN relaxed each defect from one or more shaken starts with no symmetry, and the lowest end was searched for lower electronic and magnetic states in each functional but LAK, which is run without spin, and only where r²SCAN finds no moment. A moment that gains under 0.01 eV is dropped. That form, and up to two within 0.2 eV of it, were then relaxed with their symmetry held in a large cell of 192 sites at the crystal's own lattice, which chose between them. The resistivity is that of a lone defect in the infinite metal, to all orders in the large cell's self-consistent potential (on 3×3×3 k-points), and is averaged over its equivalent sites and orientations. One at.% is one defect for each 100 of the crystal's atoms. PBEsol, RPBE and LAK take the same structure, scaled to their own volume of the crystal. It's the cold, dilute limit, with no phonons, clusters or Kondo effect, and with no spin–orbit coupling unless that is named.", "our tests": "In our r²SCAN tests on about ten symmetric defects in six good metals, a denser mesh or a smearing of 0.04 eV changed the resistivity by at most 2%, and a cell of half the size by at most 4% (or 5% for one very weak scatterer). On 28 impurities' places, about twice as many fresh starts of the same kinds found nothing lower by more than about 0.01 eV, but other kinds of start often did. The functionals' spread is no bound on the error. Where H, B, C, N, O, F, P, S, Cl or Ar stands for a host atom, it was also searched from farther off that site. That found a lower form or pair at about one site in five, as their records say. Other guests had that search only in a few roomy hosts. About 600 of the searched sites also had a wider search in VASP, which led to a still lower form or pair at about 4% of them, so some of the rest probably have one too.", "lab check": "This method passed its lab check on elemental metals. The main method differed from the measured residual resistivities of 67 solutes and vacancies, in 12 elemental metals, by 30% on average, where our limit for passing is 35%. The 6 vacancies were off by a factor of 1.6 on average (5 too high), and the 12 solutes in cobalt by a factor of 1.6 on average (11 too low). The worst was a magnetic solute, too low by a factor of 4.9 in r²SCAN, but within a quarter in three other functionals. The main method differed from 6 less certain values, among them Ru's only two, by a factor of 2.3 on average. We found no measurement for Rh, Ir or a compound.", "host": {"formula": "TiSi2", "structure": "C54", "space group": "Fddd (70)", "a, b and c in r²SCAN, Å": [4.779, 8.229, 8.523]}, "defects": [{"defect": "Hf on the Ti site", "the added resistivity in the dilute limit, in µΩ·cm per at.%, as a mean over directions": {"r²SCAN": 0.446, "PBEsol": 0.429, "RPBE": 0.467, "LAK": 0.481}, "the methods' range, as % of their mean": 11, "that resistivity along each axis, in r²SCAN": {"a": 0.458, "b": 0.377, "c": 0.502}, "that resistivity from the small cell, in r²SCAN": {"relaxed": 0.411, "with the host's atoms left on their sites": 0.025, "relaxed, with spin–orbit coupling": 0.449}, "the relaxed defect, in r²SCAN": {"nearest atoms' distances from it, Å (and those of their sites in the perfect crystal)": ["4 Si at 2.61 (2.55)", "4 Si at 2.78 (2.74)", "2 Si at 2.83 (2.78)", "4 Ti at 3.19 (3.19)"], "largest move of a host atom, Å": 0.07, "swelling of the crystal at a fixed number of sites, Å³, from the stress": 6.6, "Bader charge, e": 1.31, "host atoms' median Bader charges, e": {"Ti": 1.25, "Si": -0.63}}, "search": {"starts": 1}}, {"defect": "Hf on the Si site", "the added resistivity in the dilute limit, in µΩ·cm per at.%, as a mean over directions": {"r²SCAN": 30.9, "PBEsol": 31.9, "RPBE": 30.9, "LAK": 29.3}, "the methods' range, as % of their mean": 8, "that resistivity along each axis, in r²SCAN": {"a": 29.4, "b": 31.8, "c": 31.4}, "that resistivity from the small cell, in r²SCAN": {"relaxed": 30.8, "with the host's atoms left on their sites": 29.1, "relaxed, with spin–orbit coupling": 30.6}, "the relaxed defect, in r²SCAN": {"nearest atoms' distances from it, Å (and those of their sites in the perfect crystal)": ["2 Si at 2.67 (2.53)", "2 Ti at 2.68 (2.54)", "1 Si at 2.77 (2.71)", "2 Si at 2.78 (2.77)", "2 Ti at 2.83 (2.75)", "1 Ti at 2.86 (2.75)", "2 Si at 3.09 (3.17)", "2 Si at 3.14 (3.21)"], "largest move of a host atom, Å": 0.15, "swelling of the crystal at a fixed number of sites, Å³, from the stress": 11.9, "Bader charge, e": 0.99, "host atoms' median Bader charges, e": {"Ti": 1.25, "Si": -0.63}}, "search": {"starts": 1}}], "where it sits": {"about": "Each place's energy over the lowest one's, in eV, with any host atom that it replaces returned to the crystal. Vibrations are left out, and this doesn't say how much dissolves. The energies depend on the host's chemical potentials, and are given at the two outer bounds, where one of its own point defects costs nothing. A compound that forms a second phase first can stop an eV or more short of either. A functional is left out if those defects lack it, or if in it they would form by themselves. A place that is lowest at both bounds is lowest at any composition, and otherwise these don't settle it.", "at the bound that is rich in Ti": {"on the Ti site": {"r²SCAN": 0.0, "PBEsol": 0.0, "RPBE": 0.0}, "on the Si site": {"r²SCAN": 0.14, "PBEsol": 0.09, "RPBE": 0.14}}, "at the bound that is rich in Si": {"on the Ti site": {"r²SCAN": 0.0, "PBEsol": 0.0, "RPBE": 0.0}, "on the Si site": {"r²SCAN": 5.63, "PBEsol": 5.38, "RPBE": 5.19}}, "halfway between those": {"on the Ti site": {"r²SCAN": 0.0, "PBEsol": 0.0, "RPBE": 0.0}, "on the Si site": {"r²SCAN": 2.89, "PBEsol": 2.74, "RPBE": 2.67}}}, "series": ["The resistivity of Hf in place of an atom in conductors for wiring", "The resistivity of foreign atoms on the Ti site of TiSi2", "The resistivity of foreign atoms on the Si site of TiSi2"], "structures, in r²SCAN": {"crystal": {"primitive vectors, Å": [[2.3894, 4.1146, 0.0], [-2.3894, 4.1146, 0.0], [2.3894, 0.0, 4.2614]], "atoms, Å": ["Ti 1.1947 6.172 2.1307", "Ti 0 4.1146 0", "Si 1.1947 0.7206 2.1307", "Si 1.1947 3.394 2.1307", "Si 0 1.3367 0", "Si 0 6.8926 0"], "supercell, in primitive vectors": [[2, 0, 2], [-4, 2, 2], [2, -4, -2]]}, "Hf on the Ti site": {"place in the crystal, Å": [1.195, 6.172, 2.131], "nearest atoms, from there": ["Hf 0 0 0", "Si 1.229 -0.75 -2.179", "Si -1.229 0.75 -2.179", "Si 1.229 0.75 2.179", "Si -1.229 -0.75 2.179", "Si 2.432 -1.357 0.001", "Si 2.432 1.357 -0.001", "Si -2.432 -1.357 -0.001", "Si -2.432 1.357 0.001", "Si 0 2.83 0", "Si 0 -2.83 0", "Ti 1.194 2.055 -2.13", "Ti -1.194 -2.055 -2.13", "Ti 1.194 -2.055 2.13", "Ti -1.194 2.055 2.13", "Si -1.202 3.402 -2.131", "Si 1.202 3.402 2.131", "Si -1.202 -3.402 2.131", "Si 1.202 -3.402 -2.131", "Si -3.593 -0.714 -2.135", "Si -3.593 0.714 2.135", "Si 3.593 0.714 -2.135", "Si 3.593 -0.714 2.135", "Si -0.003 -1.337 -4.272", "Si 0.003 1.337 -4.272", "Si 0.003 -1.337 4.272", "Si -0.003 1.337 4.272"]}, "Hf on the Si site": {"place in the crystal, Å": [1.195, 0.721, 2.131], "nearest atoms, from there": ["Hf 0 -0.032 0", "Si -1.264 0.668 -2.244", "Si 1.264 0.668 2.244", "Ti -1.256 -0.751 2.261", "Ti 1.256 -0.751 -2.261", "Si 0 2.74 0", "Si 2.395 -1.451 -0.056", "Si -2.395 -1.451 0.056", "Ti 2.463 1.37 0.018", "Ti -2.463 1.37 -0.018", "Ti 0 -2.895 0", "Si -1.146 -1.995 -2.095", "Si 1.146 -1.995 2.095", "Si -1.17 1.98 2.113", "Si 1.17 1.98 -2.113", "Ti -1.202 3.396 -2.142", "Ti 1.202 3.396 2.142", "Ti 3.585 -0.725 2.127", "Ti -3.585 -0.725 -2.127", "Si -3.605 0.603 2.153", "Si 3.605 0.603 -2.153", "Si -1.215 -3.527 2.155", "Si 1.215 -3.527 -2.155", "Ti -0.007 1.352 4.307", "Ti 0.007 1.352 -4.307", "Si 0.013 -1.436 4.303", "Si -0.013 -1.436 -4.303"]}}, "run_times": ["r²SCAN relaxation of the perfect crystal in our DFT code (6 atoms): 26 s on 8 vCPUs (AMD EPYC).", "r²SCAN relaxations from several starts, without symmetry, in our DFT code, 2 runs (96 atoms): 683 to 737 s each on 16 vCPUs (Intel Xeon 6975P-C).", "r²SCAN search for lower electronic states in our DFT code, 2 runs (96 atoms): 368 to 443 s each on 16 vCPUs (AMD EPYC).", "PBEsol stresses of the perfect crystal, for its volume, in our DFT code (6 atoms): 46 s on 8 vCPUs (AMD EPYC).", "PBEsol search for lower electronic states in our DFT code, 2 runs (96 atoms): 304 to 315 s each on 16 vCPUs (Intel Xeon 6975P-C).", "RPBE stresses of the perfect crystal, for its volume, in our DFT code (6 atoms): 32 s on 8 vCPUs (AMD EPYC).", "RPBE search for lower electronic states in our DFT code, 2 runs (96 atoms): 236 to 238 s each on 16 vCPUs (AMD EPYC).", "r²SCAN relaxation in our DFT code, 2 runs (192 atoms): 276 to 280 s each on 16 vCPUs (AMD EPYC, Intel Xeon 6975P-C).", "r²SCAN residual resistivity in our DFT code, 6 runs (96 to 192 atoms): 137 to 355 s each on 16 vCPUs (AMD EPYC, Intel Xeon 6975P-C).", "PBEsol residual resistivity in our DFT code, 2 runs (192 atoms): 310 to 497 s each on 16 vCPUs (Intel Xeon 6975P-C).", "RPBE residual resistivity in our DFT code, 2 runs (192 atoms): 324 to 431 s each on 16 vCPUs (AMD EPYC, AMD EPYC 9755).", "LAK stresses of the perfect crystal, for its volume, in our DFT code (6 atoms): 49 s on 8 vCPUs (AMD EPYC).", "LAK residual resistivity in our DFT code, 2 runs (192 atoms): 598 to 637 s each on 16 vCPUs (AMD EPYC 9755, Intel Xeon).", "r²SCAN+SOC residual resistivity in our DFT code, in which at least one calculation stopped for want of memory, 2 runs: 198 to 477 s each on 16 vCPUs (AMD EPYC, Intel Xeon).", "r²SCAN+SOC residual resistivity in our DFT code, 2 runs (96 atoms): 45 to 49 s each on one H100.", "r²SCAN single point on the perfect supercell in our DFT code, 2 runs (96 to 192 atoms): 23 to 41 s each on 16 vCPUs (AMD EPYC).", "PBEsol single point on the perfect supercell in our DFT code (192 atoms): 27 s on 16 vCPUs (AMD EPYC).", "RPBE single point on the perfect supercell in our DFT code (192 atoms): 26 s on 16 vCPUs (AMD EPYC).", "r²SCAN stresses of the perfect crystal, for its volume, in our DFT code (6 atoms): 47 s on 8 vCPUs (AMD EPYC)."]}